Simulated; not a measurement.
{"formula": "K3CeV2O8", "space_group": "P-3m1", "property": "band gap", "method": {"name": "HSE06, without phonons or spin–orbit coupling", "program": "dft", "known_error": "We have no test on such magnets, and in our tests on 44 magnetic insulators of 3d metals HSE06 missed the measured gap by 0.7 eV on average."}, "notes": ["The remaining notes are on the crystal's structure and ground state.", "r²SCAN+U can choose the wrong magnetic order, or give one to a crystal that really has none."], "caution": "The crystal's structure or ground state is in some doubt; see the notes after the results.", "values": {"band_gap_eV": 2.57, "gap_type": "direct", "valence_top_at": "Γ", "conduction_bottom_at": "Γ", "least_direct_gap_eV": 2.57, "sizes_of_the_largest_moments_within_atomic_spheres_μB": {"Ce": 0.94}}, "structure": {"cell": {"a": 6.046, "c": 7.626}, "sites": [["K", "1a", 0, 0, 0], ["K", "2d", "1/3", "2/3", 0.3175], ["Ce", "1b", 0, 0, 0.5], ["V", "2d", "1/3", "2/3", 0.7699], ["O", "2d", "1/3", "2/3", 0.9857], ["O", "6i", 0.1784, 0.8216, 0.6886]], "relaxed_in": "r²SCAN+U (U = 1 eV on Ce and 1 eV on V)", "starting_structure": "a calculated one from the Alexandria database"}, "ground_state": {"method": "r²SCAN+U", "program": "dft", "energy_above_hull_meV_per_atom": 37, "band_gap_eV": 0.89, "magnetic_order": "ferromagnetic", "kind_of_order_is_decided_in_this_method": false}, "notes_on_the_results": {"notes": ["Both edges belong to the majority spin.", "The valence bands are as high at K, to within 0.01 eV.", "The remaining notes are on the crystal's structure and ground state.", "The crystal lies 37 meV per atom above another structure of this formula, one built by analogy with a form of K₃NdV₂O₈, in space group P2_1/m.", "The magnetic order is undecided, since the lowest states are too close to rank with confidence."]}, "run_times": {"this_property": ["HSE06 single point with band energies (14 atoms, 36 k-points, bands at 3 k-points, spin-polarised): 66 s on 16 vCPUs (AMD EPYC)."]}}